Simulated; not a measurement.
{"formula": "MgZn2S3", "space_group": "Imm2", "property": "orbital make-up of the electronic states", "method": {"name": "r²SCAN, with Löwdin's projections of the states", "program": "our DFT code", "known_error": "In our tests on 61 crystals, our DFT code and VASP agreed within 0.05 eV on a centre and 1 point on a share nine times in ten, but another choice of orbitals often changes a share by 10 to 60% of itself, and typically moves a centre by 0.1 eV, or by 0.3 for an early metal's d and 0.7 for a metal's p."}, "notes": ["Our DFT code projects the states on free atoms' orbitals, made orthogonal by Löwdin's method, and our own script averages over energy, so counts and shares are approximate.", "A shell's centre is the mean energy of the middle 80% of its filled states, over all its element's atoms, and its marks are the means around their 10% and 90% points. Its count includes its share of the bonds, so a formally empty shell has one too.", "In our tests against measurement (in arXiv:1505.05245 and arXiv:2007.11150), r²SCAN put the d states of Zn and Cd 1.6 to 3.2 eV too high.", "Energies are from the valence-band top, and states are counted down to −17 eV. A shell may have gaps between its marks, so its centre is a mean and needn't be a level. Weight in a distant band can pull a mark far out, and the centre too.", "The shares of the highest filled and the lowest empty state are means over any states that are degenerate with them. Those within 0.3 eV can differ, since a flatter band nearby can outweigh that state.", "The remaining notes are on the crystal's structure and ground state.", "The gap in r²SCAN is typically 20 to 30% too narrow, by our tests."], "caution": "Some of these results are doubtful; see the notes after them.", "structure": {"cell": {"a": 3.869, "b": 11.63, "c": 5.489}, "sites": [["Mg", "2a", 0, 0, 0], ["Zn", "4d", 0, 0.3315, 0.001], ["S", "2b", 0, 0.5, 0.2335], ["S", "4d", 0, 0.1716, 0.2585]], "relaxed_in": "r²SCAN", "starting_structure": "a calculated one from the Alexandria database"}, "values": {"filled_shells": {"Zn 3d": {"electrons_per_atom": 10.0, "centre_eV": -5.81, "lower_mark_eV": -6.1, "upper_mark_eV": -5.0}, "S 3p": {"electrons_per_atom": 5.3, "centre_eV": -2.12, "lower_mark_eV": -4.8, "upper_mark_eV": -0.6}}, "shares_within_0.3_eV_of_the_valence_band_top_percent": {"S 3p": 90, "Zn 3d": 7, "the rest": 2}, "shares_within_0.3_eV_of_the_conduction_band_bottom_percent": {"S 3p": 5, "the rest": 95}, "shares_of_the_highest_filled_state_percent": {"S 3p": 91, "Zn 3d": 8, "the rest": 2}, "shares_of_the_lowest_empty_state_percent": {"S 3p": 1, "the rest": 99}}, "ground_state": {"method": "r²SCAN", "program": "our DFT code", "energy_above_hull_meV_per_atom": 21, "magnetic_order": "none"}, "notes_on_the_results": {"notes": ["The rest of the states lies in shells that aren't named, such as most elements' outer s, or in no orbital, as between the atoms. At the conduction-band bottom it is so large that the named shells are a poor description. Most metals' empty p shells aren't projected on, so their neighbours' counts and shares take in part of that weight."]}, "run_times": {"this_property": ["Our DFT code, r²SCAN single point with density of states (6 atoms, 7×7×7 k-mesh, 15×15×15 k-mesh for the density of states): 18 s on 16 vCPUs (AMD EPYC)."]}}